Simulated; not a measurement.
{"formula": "Sc3ZrSn2", "space_group": "Cmmm", "property": "Bader charges", "method": {"name": "r²SCAN, with Bader's analysis of the density", "program": "our DFT code", "known_error": "In our tests on over 100 crystals, our DFT code's and VASP's mean charges of an element differed by 0.01 e in the median, and by about 0.3 e at most, in perchlorates, where our DFT code's match a calculation with all the electrons."}, "notes": ["Sites are numbered by element in the order of the structure's list, and are given only where an element's atoms differ by 0.05 e or more.", "A Bader charge is not an oxidation state: in a salt it's usually smaller, and in an alloy it also counts how the atoms share the space.", "Our own script averages the atoms' charges, and gives any maximum of the density on a bond between two like atoms of a non-metal or metalloid to those atoms.", "Electrons between the atoms, as in an electride, count as an atom's unless the density has a maximum there.", "The values leave out spin–orbit coupling.", "The remaining notes are on the crystal's structure and ground state.", "r²SCAN can give a metal moments that are too large, or that the real one lacks, and can choose the wrong order."], "structure": {"cell": {"a": 4.566, "b": 14.828, "c": 4.057}, "sites": [["Sc", "2a", 0, 0, 0], ["Sc", "4i", 0, 0.3257, 0], ["Zr", "2c", 0.5, 0, 0.5], ["Sn", "4j", 0, 0.1498, 0.5]], "relaxed_in": "r²SCAN", "starting_structure": "a calculated one from the Alexandria database"}, "values": {"mean_charges_e": {"Sc": 1.25, "Zr": 0.09, "Sn": -1.92}, "charges_of_unlike_sites_e": {"Sc1": 1.17, "Sc2": 1.29}, "mean_basin_volumes_Å3": {"Sc": 13.8, "Zr": 24.5, "Sn": 35.8}}, "ground_state": {"method": "r²SCAN", "program": "our DFT code", "energy_above_hull_meV_per_atom": 97, "magnetic_order": "ferromagnetic"}, "run_times": {"this_property": ["Our DFT code, r²SCAN single point with Bader charges (6 atoms, 768 k-points, spin-polarised): 65 s on 16 vCPUs (Intel Xeon)."]}}